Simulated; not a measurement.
{"formula": "Ag2SbTeS4", "space_group": "C2/c", "property": "Mössbauer parameters", "of": {"nucleus": "121Sb"}, "method": {"name": "r²SCAN", "program": "dft", "known_error": "In our tests its isomer shifts missed 16 measured ones by 0.5 mm/s on average, and its quadrupole couplings missed 83 measured ones of various elements, three of them Sb's, by 10% in the median."}, "notes": ["The parameters are for atoms at rest. Velocities are for the γ ray of 37.13 keV. The coupling is eQVzz, for the ground level's tabulated quadrupole moment Q of −543 mb (Stone, IAEA, INDC(NDS)-0833, 2021).", "The isomer shift is against InSb, from the density at the nucleus by a straight line that is fitted to the measured shifts of 16 sites. In our tests that line put InSb itself at +0.47 mm/s, and not at zero. How well it ranks similar crystals hasn't been tested.", "Spin–orbit coupling is left out, which can move the gradients at and beside Sb and Te. In our tests it moved some heavy elements' by next to nothing, and Bi's in Bi₂Se₃ by over half."], "structure": {"cell": {"a": 11.023, "b": 10.783, "c": 7.893, "beta": 131.93}, "sites": [["Ag", "4a", 0, 0, 0], ["Ag", "4c", 0.25, 0.25, 0], ["Sb", "4b", 0, 0.5, 0], ["Te", "4d", 0.25, 0.25, 0.5], ["S", "8f", 0.0444, 0.2456, 0.5684], ["S", "8f", 0.2384, 0.4969, 0.4721]], "relaxed_in": "r²SCAN", "starting_structure": "a calculated one from the Alexandria database"}, "values": {"sites": {"Sb": {"isomer_shift_mm_per_s": -7.83, "quadrupole_coupling_mm_per_s": -1.08, "Vzz_1e21_V_per_m2": 2.46, "asymmetry": 0.76, "Vzz_axis": "at 57° to its shortest bond (to S)"}}}, "ground_state": {"method": "r²SCAN", "program": "dft", "energy_above_hull_meV_per_atom": 116, "magnetic_order": "none"}, "notes_on_the_results": {"notes": ["By Löwdin's projections, Sb's valence shell holds 1.92 s and 2.30 p electrons, of which the p orbital along the axis of Vzz holds 0.75 electrons, and the two across it 0.77 each on average. These counts move charge from anions to cations, so they compare only between sites with like neighbours, and to about 0.03 electron. In our tests an imbalance of under 0.2 electron followed the gradient poorly. In a few test crystals an s electron was worth about −19 mm/s of shift, and a p electron +1."]}, "run_times": {"this_property": ["r²SCAN single point with electric field gradients, 2 runs (16 atoms): 17 s (288 k-points) and 24 s (540 k-points) on 16 vCPUs (AMD EPYC).", "r²SCAN single point (16 atoms, 288 k-points): 24 s on 16 vCPUs (AMD EPYC).", "Together these used 17 vCPU-minutes."]}}